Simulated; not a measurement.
{"formula": "ScNi15Zn4", "space_group": "P4/mmm", "property": "orbital make-up of the electronic states", "method": {"name": "r²SCAN, with Löwdin's projections of the states", "program": "our DFT code", "known_error": "In our tests on 61 crystals, our DFT code and VASP agreed within 0.05 eV on a centre and 1 point on a share nine times in ten, but another choice of orbitals often changes a share by 10 to 60% of itself, and typically moves a centre by 0.1 eV, or by 0.3 for an early metal's d and 0.7 for a metal's p."}, "notes": ["Our DFT code projects the states on free atoms' orbitals, made orthogonal by Löwdin's method, and our own script averages over energy, so counts and shares are approximate.", "A shell's centre is the mean energy of the middle 80% of its filled states, over all its element's atoms, and its marks are the means around their 10% and 90% points. Its count includes its share of the bonds, so a formally empty shell has one too.", "In our tests against measurement (in arXiv:1505.05245 and arXiv:2007.11150), r²SCAN put the d states of Zn and Cd 1.6 to 3.2 eV too high.", "Energies are from the Fermi level, and states are counted down to −12 eV, or −17 for Sc 3d and Zn 3d. A shell may have gaps between its marks, so its centre is a mean and needn't be a level. Weight in a distant band can pull a mark far out, and the centre too.", "Densities of states are of both spins, and are converged to about 5%, except beside narrow peaks and in dips. Those at the Fermi level are averaged over about 0.1 eV, so beside a steep edge they take in its tail.", "The rest of the states lies in shells that aren't named, such as most elements' outer s, or in no orbital, as between the atoms. Most metals' empty p shells aren't projected on, so their neighbours' counts and shares take in part of that weight.", "The d shell of Sc is wide enough to take in part of the neighbours' states, so its weight in the filled states and at the Fermi level can be too high.", "The remaining notes are on the crystal's structure and ground state.", "r²SCAN can give a metal moments that are too large, or that the real one lacks, and can choose the wrong order."], "values": {"filled_shells": {"Sc 3d": {"electrons_per_atom": 2.1, "centre_eV": -2.56, "lower_mark_eV": -4.3, "upper_mark_eV": -0.7}, "Ni 3d": {"electrons_per_atom": 8.9, "centre_eV": -1.88, "lower_mark_eV": -3.6, "upper_mark_eV": -0.6}, "Zn 3d": {"electrons_per_atom": 10.0, "centre_eV": -7.24, "lower_mark_eV": -7.5, "upper_mark_eV": -6.5}}, "states_at_the_fermi_level_per_eV_per_atom": 0.65, "mean_states_per_eV_per_atom_in_ranges_from_the_fermi_level": {"−1.5 to 0 eV": 2.01, "−0.3 to 0 eV": 0.72, "0 to 0.3 eV": 0.64, "0 to 1.5 eV": 0.42}, "shares_at_the_fermi_level_percent": {"Ni 3d": 77, "Sc 3d": 2, "Zn 3d": 1, "the rest": 20}, "states_at_the_fermi_level_per_eV_per_atom_of_its_element": {"Sc 3d": 0.3, "Ni 3d": 0.67, "Zn 3d": 0.023}}, "structure": {"cell": {"a": 3.573, "c": 17.69}, "sites": [["Sc", "1a", 0, 0, 0], ["Ni", "1c", 0.5, 0.5, 0], ["Ni", "2e", 0, 0.5, 0.5], ["Ni", "2h", 0.5, 0.5, 0.2047], ["Ni", "2h", 0.5, 0.5, 0.402], ["Ni", "4i", 0, 0.5, 0.1078], ["Ni", "4i", 0, 0.5, 0.3036], ["Zn", "2g", 0, 0, 0.2061], ["Zn", "2g", 0, 0, 0.4018]], "relaxed_in": "r²SCAN", "starting_structure": "a calculated one from the Alexandria database"}, "ground_state": {"method": "r²SCAN", "program": "our DFT code", "energy_above_hull_meV_per_atom": 36, "magnetic_order": "ferromagnetic"}, "notes_on_the_results": {"notes": ["Within 1.5 eV of the Fermi level the density of states, per eV and atom and averaged over about 0.1 eV, is highest (2.94) at −1.30 eV. Within 1.5 eV of the Fermi level it is lowest (0.23) at +1.15 eV."]}, "run_times": {"this_property": ["Our DFT code, r²SCAN single point with density of states (20 atoms, 300 k-points, 1,296-point k-mesh for the density of states, spin-polarised): 99 s on 16 vCPUs (AMD EPYC)."]}}